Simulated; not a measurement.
{"title": "The binding of Al–H pairs in Mo", "host": {"structure": "body-centred cubic", "space_group": "Im-3m (229)", "sites_in_the_supercell": 108, "its_shortest_side_Å": 13.4}, "method": "Plane-wave PAW DFT in VASP 6.6.1, at 0 K and with no zero-point energy, in one periodic supercell of the ideal crystal. The learned potential PET-MAD proposed starts, and r²SCAN relaxed them. PBEsol and RPBE are single points on those structures, scaled to each one's own volume, and might themselves prefer others. All three share r²SCAN's corrections for a denser k-mesh and for elastic images. Relaxations were at a fixed lattice, at 420 eV on a 2×2×2 Γ-centred mesh. The pairs' began shaken, and any symmetry that they nearly ended with was then made exact. The guests' values are from final single points at 500 eV, on a 3×3×3 Γ-centred mesh, with Gaussian smearing of 0.2 eV extrapolated to none. The denser mesh is 5×5×5 Γ-centred, with r²SCAN's density held, so VASP warns of its stress and forces, which aren't used. The potential relaxed 38 placings of the pair, and r²SCAN 5 of those: the nearest few, and the potential's lowest. So a lower form, or a bound one further apart, can have been missed. Sites are compared without the correction for images, with a replaced atom going to the bulk. No run with a guest had spin.", "definitions": "A binding energy is the total energy of the two lone guests' cells, less that of the pair's cell and the perfect one, so it's positive where they attract. It's corrected for each cell's elastic energy with its periodic images, by point dipoles in an anisotropic continuum, from r²SCAN's stresses and stiffness in all three methods. Each guest is on the site that r²SCAN found lowest for it alone, of those listed as tried, and may shift in a pair. Only the lowest place of each sort is given, and another, such as a second kind of void, can lie within 0.03 eV. The host lacks only the atoms that the guests replace. No further vacancy, antisite or third guest takes part, and nothing precipitates, though any of those may lie far lower. Spins are collinear, with no spin–orbit coupling. A relaxation volume is that by which the free crystal would swell, and a moment is that in the atom's own sphere. A guest's neighbours are the host's atoms up to 0.35 Å beyond its nearest. A lone guest's offset of under 0.1 Å from its site may only be left from a shaken start.", "lab_check": "Pairs of a substitutional and an interstitial guest missed our mark against measurements. For O with Ti, V and Ta in Nb, r²SCAN binds too weakly by 0.19, 0.14 and 0.24 eV (27, 25 and 80%), so its mean error is 37% of their mean binding, where the mark was 30%. The signs and the order are right. Those measurements (Lauf and Altstetter, Acta Metall. 27, 1979) rest on a model of trapping in alloys of a few per cent. No other host, and no interstitial but O, was checked.", "known_errors": "The cell's size is probably the largest error. Going from 108 to 256 atoms moved r²SCAN's binding energy of the closest pair by 0.004 eV (2%) for Al–Al in Cu and 0.005 (10%) for Cu–Cu in Al, but by 0.08 (48%) for Ti–O in Al, whose greatest fell by 0.06 (60%). So one of under about 0.1 eV may be the cell's, even where the methods agree. Relaxing at the coarser settings can leave 0.02 eV, which is 20% of a weak binding of 0.1 eV. In five cases, denser meshes moved r²SCAN's by up to 0.024 eV (at most 14% of a case's largest), and the other two methods', with the shared correction, by up to 0.04 (at most 42%). In two, a higher cutoff with harder datasets moved them by up to 0.008 eV (5%). Those tests moved a lone guest's relaxation volume by up to 1.3 Å³ (20%). A harder search with the same potential, from another seed, found no lower pair in 6 of 6 cases. All these tests were in Al or Cu, but for one of the self-consistent mesh in Mo. Halving the smearing moves a binding energy by 0.005 eV on average (5% of a weak one), and by up to 0.025. No second code has repeated these values.", "host's_volume_per_atom_Å³": {"r²SCAN": 15.7, "PBEsol": 15.36, "RPBE": 16.04}, "lone_guests_in_r²SCAN": {"Al": {"site": "in place of Mo", "neighbours_Å": "8 Mo at 2.76", "off_its_site_Å": 0.0, "Bader_charge": 1.05, "relaxation_volume_Å³": -1.1, "principal_elastic_dipoles_eV": [-1.8, -1.8, -1.8]}, "H": {"site": "between the sites", "other_sites_tried_eV_above_it": {"off-centre in a vacancy of Mo": 2.04}, "neighbours_Å": "4 Mo at 1.84", "Bader_charge": -0.53, "relaxation_volume_Å³": 3.1, "principal_elastic_dipoles_eV": [4.8, 5.4, 5.4]}}, "pairs": [{"distance_Å": 1.81, "binding_energy_eV": {"r²SCAN": 0.037, "PBEsol": 0.039, "RPBE": 0.024}, "of_which_the_corrections_eV": {"for_images": -0.002, "to_the_densest_mesh": -0.014}, "r²SCAN": {"shared_neighbours": 2, "change_in_relaxation_volume_Å³": -0.4, "host's_largest_move_Å": 0.06, "Al": {"neighbours_Å": "2 Mo at 2.68, 2 Mo at 2.73, 2 Mo at 2.81, 2 Mo at 2.89, 1 Mo at 3.00", "off_its_site_Å": 0.14, "Bader_charge": 1.22}, "H": {"neighbours_Å": "2 Mo at 1.84, 1 Mo at 1.87", "Bader_charge": -0.68}}}, {"distance_Å": 2.83, "binding_energy_eV": {"r²SCAN": 0.103, "PBEsol": 0.102, "RPBE": 0.095}, "of_which_the_corrections_eV": {"for_images": -0.002, "to_the_densest_mesh": -0.002}, "r²SCAN": {"shared_neighbours": 2, "change_in_relaxation_volume_Å³": 0.0, "host's_largest_move_Å": 0.08, "Al": {"neighbours_Å": "2 Mo at 2.75, 2 Mo at 2.76, 2 Mo at 2.77, 2 Mo at 2.79", "off_its_site_Å": 0.02, "Bader_charge": 1.04}, "H": {"neighbours_Å": "2 Mo at 1.83, 1 Mo at 1.84, 1 Mo at 1.85", "Bader_charge": -0.53}}}, {"distance_Å": 3.62, "binding_energy_eV": {"r²SCAN": 0.049, "PBEsol": 0.044, "RPBE": 0.041}, "of_which_the_corrections_eV": {"for_images": -0.002, "to_the_densest_mesh": -0.002}, "r²SCAN": {"shared_neighbours": 1, "change_in_relaxation_volume_Å³": 0.0, "host's_largest_move_Å": 0.09, "Al": {"neighbours_Å": "1 Mo at 2.75, 3 Mo at 2.76, 4 Mo at 2.77", "off_its_site_Å": 0.01, "Bader_charge": 1.05}, "H": {"neighbours_Å": "3 Mo at 1.83, 1 Mo at 1.85", "Bader_charge": -0.52}}}, {"distance_Å": 4.76, "binding_energy_eV": {"r²SCAN": 0.05, "PBEsol": 0.036, "RPBE": 0.037}, "of_which_the_corrections_eV": {"for_images": -0.002, "to_the_densest_mesh": -0.009}, "r²SCAN": {"shared_neighbours": 1, "change_in_relaxation_volume_Å³": 0.0, "host's_largest_move_Å": 0.12, "Al": {"neighbours_Å": "6 Mo at 2.76, 2 Mo at 2.77, 1 Mo at 3.04", "off_its_site_Å": 0.0, "Bader_charge": 1.06}, "H": {"neighbours_Å": "1 Mo at 1.83, 1 Mo at 1.84, 2 Mo at 1.85", "Bader_charge": -0.53}}}], "greatest_binding_energy_of_these_eV": {"r²SCAN": 0.103, "PBEsol": 0.102, "RPBE": 0.095}, "the_methods'_agreement": {"the_closest_form": "attracts in r²SCAN, PBEsol and RPBE", "each_method's_lowest_form": "attracts in r²SCAN, PBEsol and RPBE", "methods_that_prefer_another_form_than_r²SCAN's_by_over_0.02_eV": "none"}, "pairing_constant": {"about": "The number of pairs over the product of the lone guests' numbers, all three counted per host atom, in a dilute solution at equilibrium. It's summed over the listed forms that bind, each by its number of orientations, and has no vibrational or magnetic entropy, so it's good only to an order of magnitude at best. It's less sure where a lone guest rattles on its site, as F does in Cu, whose 24 orientations could as well count as one. The guests may not move fast enough to reach it.", "log10_at_100_°C": {"r²SCAN": 2.2, "PBEsol": 2.2, "RPBE": 2.1}, "log10_at_400_°C": {"r²SCAN": 1.8, "PBEsol": 1.7, "RPBE": 1.7}}, "atoms_near_r²SCAN's_lowest_pair_Å": "Al 0.00 0.00 0.00; H 0.00 -2.34 1.58; Mo -1.66 -1.58 1.60; Mo 1.66 -1.58 1.60; Mo 0.00 -3.17 -0.06; Mo 0.00 -3.20 3.22; Mo -1.60 1.58 -1.59; Mo 1.60 1.58 -1.59; Mo 1.60 1.58 1.60; Mo -1.60 1.58 1.60; Mo 1.60 -1.61 -1.59; Mo -1.60 -1.61 -1.59; Mo 0.00 0.00 3.14; Mo -1.59 -4.76 1.59; Mo 1.59 -4.76 1.59; Mo 0.00 3.10 0.01; Mo 0.00 -0.02 -3.11; Mo 3.13 -0.01 0.00; Mo -3.13 -0.01 0.00", "run_times": ["a reference's energy against its size, by r²SCAN in VASP (1 atoms): 62 s on 32 vCPUs (AMD EPYC).", "a reference's energy against its size, by PBEsol in VASP (1 atoms): 46 s on 32 vCPUs (AMD EPYC).", "a reference's energy against its size, by RPBE in VASP (1 atoms): 48 s on 32 vCPUs (AMD EPYC).", "a relaxation by r²SCAN at the quick settings, in VASP, 11 runs (108 to 109 atoms): 2,053 to 21,159 s each on 32 vCPUs (AMD EPYC, Intel Xeon).", "the strained host, for its stiffness, by r²SCAN in VASP, 6 runs (1 atoms): 311 to 1,766 s each on 32 vCPUs (AMD EPYC).", "tests of the perfect cell for a distortion and a moment, by r²SCAN in VASP (108 atoms): 12,443 s on 32 vCPUs (AMD EPYC).", "a single point by r²SCAN at the final settings, and on a denser mesh with its density held, in VASP, 8 runs (108 to 109 atoms): 3,235 to 30,908 s each on 32 vCPUs (AMD EPYC, Intel Xeon).", "a search with the learned potential PET-MAD, 6 runs: 39 to 101 s each on 8 vCPUs (AMD EPYC, Intel Xeon).", "a single point by PBEsol at the final settings, in VASP, 7 runs (108 to 109 atoms): 824 to 2,767 s each on 32 vCPUs (AMD EPYC, Intel Xeon).", "a single point by RPBE at the final settings, in VASP, 7 runs (108 to 109 atoms): 578 to 3,158 s each on 32 vCPUs (AMD EPYC, Intel Xeon)."]}